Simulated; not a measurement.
{"formula": "CuC2N3", "space_group": "Cmcm", "property": "vacancy", "of": {"defect": "N vacancy", "charge": 0}, "method": {"name": "r²SCAN+rVV10 supercell, relaxed in a fixed cell", "program": "dft", "known_error": "In 25 pure metals the vacancy's energy was 0.3 eV from the measured one on average and up to 1.1 eV off, and five vacancies other than O's in compounds with a gap were 0.2 to 1.1 eV too low; no alloy or metallic compound was checked, and of magnetic compounds only two oxides, whose O vacancies were 0.3 and 0.9 eV too high."}, "notes": ["Only the neutral defect was calculated, though in a crystal with a gap a charged one may cost less.", "An element's sites are numbered in the order in which the structure lists them.", "The remaining notes are on the crystal's structure and ground state.", "The gap in r²SCAN+rVV10 is typically 20 to 30% too narrow, by our tests."], "structure": {"cell": {"a": 3.37, "b": 5.791, "c": 15.611}, "sites": [["Cu", "4a", 0, 0, 0], ["C", "8f", 0, 0.1842, 0.1767], ["N", "4c", 0, 0.2846, 0.25], ["N", "8f", 0, 0.1197, 0.1059]], "relaxed_in": "r²SCAN+rVV10", "starting_structure": "a calculated one from the Materials Cloud three-dimensional crystals database, as copied in the data set Massive Atomic Diversity"}, "values": {"formation_energy_with_its_atom_put_in_its_element_eV": null, "element_as": null, "change_of_net_moment_muB": null}, "ground_state": {"method": "r²SCAN+rVV10", "program": "dft", "energy_above_hull_meV_per_atom": 346, "magnetic_order": "none"}, "notes_on_the_results": {"notes": ["Its energy isn't settled. Of the 66 atoms over 5.0 Å away, it moves 12 by more than the 0.5 Å that is allowed. The largest such move is N's 1.01 Å, so the supercell may be too small for it, or the crystal unstable. In a supercell of 108 atoms that repeats every 10.1 Å, the calculation gave 2.50 eV for the vacancy on N2, against N₂ molecules. The cell's net moment changed by 1.00 μB. A lone vacancy's energy in this crystal may be very different, so nothing here counts as a value. A learned potential (PET-OMat) gave DFT its first guess."]}, "run_times": {"this_property": ["The learned potential PET-OMat, relaxations of a supercell with a vacancy (107 atoms, 2 defect positions): 3.4 min on 16 vCPUs (Intel Xeon).", "r²SCAN+rVV10 relaxation in a fixed cell, 7 runs (4 k-points): from 43 s (107 atoms, 11 steps) to 2.0 min (107 atoms, 21 steps) on 16 vCPUs (AMD EPYC), summing to 9.0 min.", "r²SCAN+rVV10 single point, 9 runs (107 atoms, spin-polarised): from 25 s (4 k-points) to 2.0 min (16 k-points) on 16 vCPUs (AMD EPYC), summing to 7.3 min.", "r²SCAN+rVV10 single point, 2 runs (12 atoms): 4 s (36 k-points) and 5 s (144 k-points) on 4 vCPUs (AMD EPYC 9R45).", "Together these used 5.3 vCPU-hours.", "Its runs, timed or not, include those on the perfect crystal, but not any shared ones behind its element's energy."]}}